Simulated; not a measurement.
{"formula": "In2S3", "space_group": "R-3c", "property": "point defect", "of": {"defect": "S vacancy"}, "method": {"name": "r²SCAN supercell at one k-point, searched from several starting structures in PBEsol, corrected for its size, and set against HSE06's band edges", "program": "VASP 6.6.1, with our DFT code for the band edges and the permittivity, and pydefect 0.10.1 for the correction", "known_error": "Seven anion vacancies' levels were 0.6 eV from measured ones on average; formation energies were 0.5 eV off for Schottky and Frenkel pairs, nearly all in halides, and a like calculation of neutral oxygen vacancies was 0.8 eV off."}, "notes": ["Charges from +2 to −4 were calculated, in a supercell of 50 atoms whose images lie 9.6 Å apart. There, at one mean-value k-point, away from Γ, VASP relaxed 20 defect structures with PBEsol, and then, with r²SCAN, the best at each charge that the defect held. A relaxation stops, often at its first step in the second functional, once it is predicted to gain under 4 meV more in the first or 8 meV in the second, and that gain is counted. One that runs out of steps may have up to 50 meV left. The size correction (after Kumagai and Oba) uses a static permittivity of 17 to 22 by axis.", "The remaining notes are on the crystal's structure and ground state.", "The measured crystal that matches it was made under high pressure, and may be only metastable at normal pressure.", "A real form can lie above another if it is made at high pressure or temperature. DFT can also misrank two forms, as r²SCAN puts rutile above anatase, and hcp Co above bcc."], "caution": "Some of these results are doubtful; see the notes after them.", "values": {"host_band_gap_eV": 1.39, "stable_charges": [2, 1, 0], "transition_levels": [{"charges": "+2/+1", "above_valence_band_eV": 1.37, "below_conduction_band_eV": 0.02, "kind": "shallow donor"}, {"charges": "+1/0", "above_valence_band_eV": 1.39, "below_conduction_band_eV": 0.0, "kind": "shallow donor"}], "formation_energy_with_fermi_level_at_valence_band_top_eV": {"+2": -1.77, "+1": -0.4, "0": 0.99}, "formation_energy_with_fermi_level_in_mid_gap_eV": -0.38, "growth_for_these_energies": {"favours_the_defect": "most", "chemical_potentials_from_elements_at_0_K_eV": {"S": -0.81}, "in_equilibrium_with": ["solid In₁₁S₁₆ from the Materials Project"]}, "opposite_growth": {"chemical_potentials_from_elements_at_0_K_eV": {"S": 0.0}, "in_equilibrium_with": ["elemental S"], "adds_to_formation_energy_eV": 0.8}}, "structure": {"cell": {"a": 6.6, "c": 17.729}, "sites": [["In", "12c", 0, 0, 0.1456], ["S", "18e", 0.2996, 0, 0.25]], "relaxed_in": "r²SCAN", "starting_structure": "a measured one from the Crystallography Open Database"}, "ground_state": {"method": "r²SCAN", "program": "our DFT code", "energy_above_hull_meV_per_atom": 21, "magnetic_order": "none"}, "notes_on_the_results": {"notes": ["Aligned by the mean electrostatic potential, HSE06's valence-band top lies 0.36 eV below r²SCAN's, and its conduction-band bottom 0.02 eV above r²SCAN's, whose gap is 1.01 eV with the supercell's settings. Unless it is said below, a deep level stays put while those edges move, so its depth changes by that edge's shift.", "The level (+2/+1) is shallow: no deeper state of its electron was found by a search that began in PBEsol, and a hydrogen-like model with a calculated band mass of 0.12 free-electron masses binds it by roughly 0.018 eV. The level (+1/0) is shallow: no deeper state of its electron was found by a search that began in PBEsol, and a hydrogen-like model with a calculated band mass of 0.12 free-electron masses binds it by under 0.01 eV.", "At a charge of +2, its 4 nearest In (at first 2.57 to 2.71 Å away) move about 0.3 Å outwards.", "At a charge of 0 it or the atoms near it can rearrange, but the best such structure that was found misses being stable by 0.67 eV where it comes nearest: its 4 nearest In (at first 2.57 to 2.71 Å away) move by up to 0.3 Å outwards and 0.7 Å inwards.", "With the Fermi level at the valence-band top, the formation energy is 3.94 eV at a charge of −1, 6.32 eV at −2, 8.99 eV at −3 and 11.72 eV at −4. By these runs those charges are never stable, and in a larger cell the defect may not keep them.", "With the Fermi level less than 0.88 eV above the valence-band top its energy is below zero, so it would form until it had pushed the Fermi level back.", "The remaining notes are on the crystal's structure and ground state.", "The crystal lies 21 meV per atom above another structure of this formula, a measured one (COD 4000813) in space group I4_1/amd.", "At its size, the gap in r²SCAN is typically 20 to 40% too narrow, by our tests, and can be under half the real one."]}, "run_times": {"this_property": ["Our DFT code, r²SCAN single point (10 atoms, 50 k-points): 3 s on 4 vCPUs (AMD EPYC 9R45).", "Our DFT code, HSE06 single point with band energies (10 atoms, 4×4×4 k-mesh, bands at 2 k-points): 26 s on 16 vCPUs (AMD EPYC).", "Our DFT code, r²SCAN single point with band energies (10 atoms, 108 k-points, bands at 4 k-points): 4 s on 4 vCPUs (AMD EPYC 9R45).", "Our DFT code, r²SCAN DFPT Γ-point phonons, permittivity and Born charges with their ground state (10 atoms, 100 k-points, 8×8×8 k-mesh for the density and further k-points of its own for the field's response): 2.5 min on 4 vCPUs (Intel Xeon 6975P-C).", "pydefect, finite-size charge corrections, 24 runs: 1 to 3 s each on 4 vCPUs (AMD EPYC), summing to 51 s.", "Its runs, timed or not, include those on the perfect crystal, and any on an element, but not those behind its hull of competing phases."]}}